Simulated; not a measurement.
{"molecule": "BH2Et", "what": "The cross section and rate for the ionisation of ethylborane by electrons, with its polarisability, in the gas", "formula": "C2H7B", "ligands": {"Et": "ethyl"}, "about": "Each species is calculated as one molecule in vacuum, in its lowest form found. Molecules are chosen to fill series, and some have never been made.", "series": ["The ions of MH2Et, in the gas", "The ions of BEtX2, in the gas", "The ions of BH2X, in the gas", "The ions of BHₙEt, in the gas", "The ions of BH₃₋ₙEtₙ, in the gas"], "method": {"structure": "The lowest form found of the neutral, a singlet, from starts that the learned potential OrbMol-v2 proposed. It was relaxed in ωB97X-D3(BJ), in PySCF.", "cross_section": "The binary-encounter-Bethe (BEB) model of Kim and Rudd (Phys. Rev. A 50, 3954), a formula with no fitted constant, on the binding and kinetic energies of Hartree–Fock orbitals from PySCF 2.15.1. Those are in def2-TZVP. The level with the largest share (100%) of the orbital that ωB97X-D3(BJ)'s ion lacks is moved to ωB97M-V's vertical ionisation energy, as is any that lies above that, and the others keep Hartree–Fock's energies, which are often too deep. The rates depend strongly on those levels, so they're rougher than the peak. It's the total over all the ions that a collision gives, but leaves out excitation followed by autoionisation. Orbitals of like energies are listed together.", "on_G₀W₀'s_levels": "The same sum, on ωB97X-D3(BJ)'s orbitals in that basis, with their binding energies from PySCF's G₀W₀ (density-fitted, by analytic continuation), and with no level moved. Each estimates a band of the photoelectron spectrum, without spin–orbit coupling, though beyond about 20 eV a real band often breaks up into satellites. Levels that DFT puts deeper than 40 eV only keep DFT's energies, and are marked so. A level's make-up is Löwdin's, in the free atoms' orbitals.", "dipole_and_polarisability": "ωB97M-V without its VV10 term, in PySCF, with all electrons in x2c-TZVPPall and diffuse functions. The polarisability is the electronic part alone, from the dipole in small static fields."}, "checks_against_measurements": ["On 13 measured peak cross sections of main-group molecules (etchants, CO2 and halides of Si, Ga, Ge and Sn), BEB on Hartree–Fock's levels is off by a mean of 1.54 Å² (20.6%), and it misses the limits that were set beforehand (20% in values, 50% in their differences, and 85% of those with the right sign). Its mean signed error is -9.8%, and its largest is 3.71 Å². Its differences between related molecules are 38% off, and 10 of the 11 that are clearly not zero have the right sign. On those 13, BEB on G₀W₀'s levels is off by 22.7%, and misses the limits too. On 7 more (alcohols, oxides of nitrogen and C2H2), which are too few to judge, the two are off by 12.5% and 20.6%, or 16.1% and 19.5% with a rough value for SiMe4.", "The rates, and the cross sections away from the peak, aren't checked.", "On 240 measured photoelectron bands up to 20 eV, of 50 small closed-shell molecules with no metal (matched in order), G₀W₀ is off by a mean of 0.24 eV (1.6%) and at most 1.0 eV, which passes the limit of 3% that was set beforehand. On 58 measured first bands of closed shells, many with heavy atoms, G₀W₀ is off by a mean of 0.15 eV (1.3%) and at most 0.5 eV, which passes the limit of 3% that was set beforehand. Radicals' aren't checked.", "On 16 measured polarisabilities (of hydrides, halides, three metallocenes and OsO4), ωB97M-V is off by a mean of 0.31 Å³ (3.6%), which passes the limit of 6% that was set beforehand, as do its trends. It had no case like this one, so this counts as unchecked."], "vertical_ionisation_energy_eV": {"ωB97M-V": 11.31, "PBE0-D3(BJ)": 11.08, "r²SCAN-D4": 10.92, "B2GP-PLYP-D3(BJ)": 11.32, "CCSD(T)": 11.47}, "Hartree–Fock_orbitals_[binding_eV,kinetic_eV,electrons]": [[12.2, 30.4, 2, "moved to the ionisation energy"], [12.5, 25.1, 2], [13.3, 27.6, 2], [14.3, 27.6, 2], [15.6, 24.9, 2], [16.3, 23.7, 2], [18.2, 25.1, 2], [23.2, 33.6, 2], [27.8, 34.4, 2], [206.7, 296.7, 2], [305.0, 435.9, 4]], "BEB_cross_section_Å²": {"12 eV": 0.069, "15 eV": 0.764, "20 eV": 2.65, "30 eV": 5.5, "50 eV": 7.79, "70 eV": 8.23, "100 eV": 7.96, "200 eV": 6.22, "500 eV": 3.6, "1000 eV": 2.17}, "its_peak": {"eV": 72, "Å²": 8.23}, "BEB_rate_coefficient_for_Maxwellian_electrons_m³_per_s": {"kT = 2 eV": {"value": 1.1e-16, "with_the_methods'_highest_and_lowest_ionisation_energies": [1e-16, 1.2e-16]}, "kT = 3 eV": {"value": 1.1e-15, "with_the_methods'_highest_and_lowest_ionisation_energies": [1.1e-15, 1.2e-15]}, "kT = 5 eV": {"value": 9e-15, "with_the_methods'_highest_and_lowest_ionisation_energies": [8.9e-15, 9.4e-15]}, "kT = 10 eV": {"value": 5.3e-14, "with_the_methods'_highest_and_lowest_ionisation_energies": [5.3e-14, 5.4e-14]}}, "on_G₀W₀'s_levels": {"G₀W₀_levels_[binding_eV,kinetic_eV,electrons,make-up]": [[11.6, 31.1, 2, "49% C 2p, 27% H 1s"], [12.0, 25.2, 2, "45% H 1s, 29% B 2p"], [12.8, 28.1, 2, "51% C 2p, 44% H 1s"], [13.7, 28.3, 2, "56% C 2p, 28% H 1s"], [14.8, 25.6, 2, "51% C 2p, 32% H 1s"], [15.5, 24.1, 2, "63% C 2p, 30% H 1s"], [17.0, 25.9, 2, "36% H 1s, 29% B 2s"], [20.9, 34.4, 2, "37% C 2s, 34% H 1s"], [24.4, 35.2, 2, "58% C 2s, 27% H 1s"], [186.4, 296.2, 2, "99% B 1s", "DFT's"], [279.1, 435.5, 4, "99% C 1s", "DFT's"]], "BEB_cross_section_Å²": {"12 eV": 0.0334, "15 eV": 0.871, "20 eV": 2.98, "30 eV": 6.05, "50 eV": 8.4, "70 eV": 8.81, "100 eV": 8.48, "200 eV": 6.59, "500 eV": 3.8, "1000 eV": 2.29}, "its_peak": {"eV": 70, "Å²": 8.81}, "BEB_rate_coefficient_for_Maxwellian_electrons_m³_per_s": {"kT = 2 eV": 1.2e-16, "kT = 3 eV": 1.3e-15, "kT = 5 eV": 1e-14, "kT = 10 eV": 5.8e-14}, "agreement": "Its first level, at 11.63 eV, is 3% above ωB97M-V's vertical ionisation energy. Its peak is 7% above that on Hartree–Fock's levels, and its rate at kT = 3 eV is 12% above theirs."}, "in_ωB97M-V": {"dipole_moment_D": 0.66, "mean_polarisability_Å³": 6.22}, "atoms_in_ωB97X-D3(BJ)_Å": "B 0.000 0.000 0.000; H 0.408 0.560 0.980; H -1.186 -0.082 -0.160; C 2.456 -0.665 -0.710; C 0.975 -0.554 -1.081; H 2.605 -1.404 0.082; H 3.071 -0.966 -1.562; H 2.838 0.290 -0.340; H 0.595 -1.492 -1.504; H 0.846 0.168 -1.909", "run_times": ["ωB97X-D3(BJ) relaxations of a neutral species, with its vibrations, and its single points in four functionals and with spin–orbit coupling, and its ions at that structure, its Hartree–Fock orbitals and its dipole in small fields, in PySCF (10 atoms): 244 s on 4 vCPUs (AMD EPYC).", "ωB97X-D3(BJ) single points of a neutral and its cation, with the neutral's Hartree–Fock orbitals and G0W0 levels, in PySCF (10 atoms): 17 s on 4 vCPUs (AMD EPYC)."]}